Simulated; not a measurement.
{"formula": "BaRhF5", "space_group": "P2_12_12_1", "property": "refractive index and optical absorption", "method": {"name": "r²SCAN by independent particles, moved to HSE06's gap, without excitons, local fields, phonons or spin–orbit coupling", "program": "dft", "known_error": "In our tests on 54 crystals with direct gaps over 1.2 eV, it missed the refractive index measured below the gap by 3% on average, while Abbe numbers were about a quarter too high, and absorption near the edge was often only half the measured."}, "notes": ["If this gap lies between the filled and the empty d levels of Rh, excitations within that shell can absorb light far below it.", "The onsets share the error of HSE06's gap. In our tests on 13 compounds of Ru, Rh or Os without moments, to which it gave under 2.3 eV, HSE06's gap was always wider than the measured one, by 0.35 eV on average.", "The remaining notes are on the crystal's structure and ground state.", "In our tests on compounds of Rh, Ir, Pd, Pt or Au with oxygen or a halogen, the gap in r²SCAN was typically 30 to 50% narrower than HSE06's, which may itself be too wide."], "caution": "Some of these results are doubtful; see the notes after them.", "values": {"refractive_index_at_long_wavelengths": 1.69, "electronic_permittivity": 2.84, "refractive_index_at_589_nm": 1.71, "refractive_index_at_589_nm_by_polarisation": {"along a": 1.71, "along b": 1.69, "along c": 1.73}, "birefringence_at_long_wavelengths": 0.031, "birefringence_at_589_nm": 0.038, "abbe_number": 39, "onset_of_direct_absorption_at_1_per_μm_eV": 4.16, "onset_above_band_gap_eV": 0.08, "onset_of_direct_absorption_at_10_per_μm_eV": 4.42, "direct_absorption_at_589_nm_per_μm": 0, "efficiency_of_an_ideal_solar_cell_0.5_μm_thick_by_direct_absorption_percent": 0.0}, "structure": {"cell": {"a": 4.896, "b": 5.75, "c": 14.093}, "sites": [["Ba", "4a", 0.224, 0.1652, 0.1579], ["Rh", "4a", 0.1703, 0.1502, 0.4161], ["F", "4a", 0.003, 0.3893, 0.5011], ["F", "4a", 0.0197, 0.8918, 0.4906], ["F", "4a", 0.1476, 0.6632, 0.1672], ["F", "4a", 0.1871, 0.0811, 0.8262], ["F", "4a", 0.1964, 0.5934, 0.8333]], "relaxed_in": "r²SCAN", "starting_structure": "a guess, made by putting other elements into another crystal's structure, and relaxing or resizing it with learned potentials"}, "ground_state": {"method": "r²SCAN", "program": "dft", "energy_above_hull_meV_per_atom": 0, "magnetic_order": "none"}, "notes_on_the_results": {"notes": ["Every transition is moved up by 1.88 eV, which makes the least direct gap 4.10 eV, as in HSE06. The band gap in HSE06 is 4.08 eV, and without phonons nothing is absorbed between the two.", "The transition across r²SCAN's least direct gap, at Γ, is forbidden or nearly so: its Kane energy 2|p|²/m is under 0.01 eV. No transition at that point up to 3.0 eV higher has a mean Kane energy of 1 eV.", "Some polarisation reaches 1 per μm at 4.13 eV, and at 4.36 eV all of them do, a spread of 0.23 eV. By axis, it is first reached at 4.13 eV along a, 4.36 eV along b and 4.24 eV along c.", "Up to 11 eV, the mean ε₂, smoothed, has peaks of 0.96 at 5.2 eV and 4.6 at 8.7 eV.", "Spin–orbit coupling, which is left out, narrows the band gap by 0.08 eV, and may move the onsets by as much."]}, "run_times": {"this_property": ["HSE06 single point with band energies (28 atoms, 30 k-points, bands at 7 k-points): 3.1 min on 16 vCPUs (AMD EPYC).", "r²SCAN single point with independent-particle optics, 2 runs (28 atoms, 48 k-points): 66 s (1 k-point for the optics, 80 empty bands) and 29 min (125 empty bands) on 4 vCPUs (AMD EPYC).", "Together these used 2.9 vCPU-hours."]}}